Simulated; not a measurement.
{"material": "amorphous Hf₀.₇B₀.₃O₁.₈₅ on GaN", "family": "amorphous insulators on GaN and silicon carbide", "design": {"channel": "GaN", "host": "Hf", "guest": "B", "share": 0.3, "nitrogen": 0}, "what": "one periodic stack of amorphous Hf₀.₇B₀.₃O₁.₈₅ and GaN(0001), with two interfaces", "formula": "Ga120Hf28B12H18N120O83", "method": "Quenched from the melt with the learned potential PET-MAD, and partly relaxed in r²SCAN with the channel's inner planes held. The barriers use this stack's line-up, HSE06 edges for the channel, and dielectric-dependent PBE0 edges for the vibrating glass. The channel is two mirrored halves, whose backs are capped with hydrogen and face each other across a gap.", "check_against_measurements": {"summary": "Barriers for holes were compared with 18 photoemission values from three groups, mostly of simple oxides on GaN. A change of insulator within one group's values was 0.63 eV off, against 1.03 eV for predicting no change, but among the metal oxides alone it was hardly better than predicting no change. Barriers for electrons failed the same check (1.6 eV off, no better than no change), and oxynitrides, the interface's own dipole and the other properties are unchecked.", "properties": {"barrier for holes": {"bar": "missed, with an error in a change of 0.63 eV, where 0.5 was allowed and predicting no change gives 1.03", "least_change_taken_as_resolved": "0.65 eV"}}, "failed": {"barrier for electrons": "an error in a change of 1.63 eV, against a bar of 0.50 and 1.60 for predicting no change"}}, "known_limit": "Against 12 measured cases on GaN and SiC, ten of this method's conduction edges were within about 0.8 eV, as often high as low. MgO's was about 3 eV too low, and that of an oxide of Al and Ti 1.5 eV too high. So a change in the barrier for electrons between insulators was no better than predicting none.", "caveats": ["By our own rule, a cell is partly crystallised if its cations' strongest Bragg peak is over half a perfect crystal's. Glassy ones have 0.15 to 0.4 of it, and some lie between.", "The hybrid's gaps of these glasses can miss those of real films by about 2 eV either way. Silica's is 9.9 eV against a measured 8.9 (Afanas'ev and Stesmans, 2000), and MgO's barriers on GaN are 2.3 eV for holes and 0.1 for electrons, against a measured 1.2 and 2.8 (Supardan and colleagues, 2019)."], "against_photoemission": "This very pair wasn't compared. In the check's HfO₂ on GaN, the barrier for holes is 0.31 eV above the median of 2 series of measurements (whose values span 1.3 eV). This design may miss by another amount.", "quench_ps": 13.8, "partly_crystallised": false, "strongest_bragg_peak_of_the_cations": 0.242, "barriers_ev": {"electrons": 2.736, "holes": 0.925}, "r2scan_gap_at_one_k_point_ev": 2.312, "largest_force_left_ev_angstrom": 0.11, "structure_from_learned_potential": {"lattice_angstrom": [[9.567, 5.524, 0.0], [-9.567, 5.524, 0.0], [0.0, 0.0, 45.267]], "sites_fractional": [["Ga", 0.0006, 0.5053, 0.6158], ["Ga", 0.1709, 0.8302, 0.6189], ["Ga", 0.9954, 0.9968, 0.6182], ["Ga", 0.163, 0.3323, 0.6185], ["Ga", 0.3304, 0.6626, 0.6183], ["Ga", 0.3244, 0.1594, 0.6183], ["Ga", 0.492, 0.4888, 0.6202], ["Ga", 0.6669, 0.834, 0.6192], ["Ga", 0.5011, 0.0056, 0.6209], ["Ga", 0.666, 0.3354, 0.6219], ["Ga", 0.8317, 0.6671, 0.623], ["Ga", 0.8398, 0.1748, 0.6224], ["N", 0.1699, 0.6673, 0.6032], ["N", 0.3327, 0.9988, 0.6045], ["N", 0.1615, 0.1656, 0.6049], ["N", 0.3325, 0.4962, 0.6051], ["N", 0.498, 0.8346, 0.607], ["N", 0.4963, 0.3253, 0.6064], ["N", 0.6613, 0.6607, 0.6072], ["N", 0.8332, 0.0053, 0.6062], ["N", 0.673, 0.1718, 0.6074], ["N", 0.8281, 0.5018, 0.6055], ["N", 0.9994, 0.8292, 0.6067], ["N", 0.0001, 0.3359, 0.6048], ["Ga", 0.1674, 0.6672, 0.5611], ["Ga", 0.3336, 0.9997, 0.5621], ["Ga", 0.1662, 0.1666, 0.562], ["Ga", 0.3335, 0.4994, 0.5621], ["Ga", 0.4996, 0.834, 0.563], ["Ga", 0.5001, 0.3321, 0.5627], ["Ga", 0.6664, 0.6654, 0.5633], ["Ga", 0.8334, 0.0017, 0.5627], ["Ga", 0.6683, 0.168, 0.5635], ["Ga", 0.8314, 0.5004, 0.5626], ["Ga", 0.9996, 0.8316, 0.5629], ["Ga", 0.9995, 0.3328, 0.562], ["N", 0.0, 0.5, 0.5483], ["N", 0.1667, 0.8333, 0.5483], ["N", 0.0, 0.0, 0.5483], ["N", 0.1667, 0.3333, 0.5483], ["N", 0.3333, 0.6667, 0.5483], ["N", 0.3333, 0.1667, 0.5483], ["N", 0.5, 0.5, 0.5483], ["N", 0.6667, 0.8333, 0.5483], ["N", 0.5, 0.0, 0.5483], ["N", 0.6667, 0.3333, 0.5483], ["N", 0.8333, 0.6667, 0.5483], ["N", 0.8333, 0.1667, 0.5483], ["Ga", 0.0, 0.5, 0.5051], ["Ga", 0.1667, 0.8333, 0.5051], ["Ga", 0.0, 0.0, 0.5051], ["Ga", 0.1667, 0.3333, 0.5051], ["Ga", 0.3333, 0.6667, 0.5051], ["Ga", 0.3333, 0.1667, 0.5051], ["Ga", 0.5, 0.5, 0.5051], ["Ga", 0.6667, 0.8333, 0.5051], ["Ga", 0.5, 0.0, 0.5051], ["Ga", 0.6667, 0.3333, 0.5051], ["Ga", 0.8333, 0.6667, 0.5051], ["Ga", 0.8333, 0.1667, 0.5051], ["N", 0.1667, 0.6667, 0.4909], ["N", 0.3333, 1.0, 0.4909], ["N", 0.1667, 0.1667, 0.4909], ["N", 0.3333, 0.5, 0.4909], ["N", 0.5, 0.8333, 0.4909], ["N", 0.5, 0.3333, 0.4909], ["N", 0.6667, 0.6667, 0.4909], ["N", 0.8333, 1.0, 0.4909], ["N", 0.6667, 0.1667, 0.4909], ["N", 0.8333, 0.5, 0.4909], ["N", 0.0, 0.8333, 0.4909], ["N", 1.0, 0.3333, 0.4909], ["Ga", 0.1667, 0.6667, 0.4477], ["Ga", 0.3333, 1.0, 0.4477], ["Ga", 0.1667, 0.1667, 0.4477], ["Ga", 0.3333, 0.5, 0.4477], ["Ga", 0.5, 0.8333, 0.4477], ["Ga", 0.5, 0.3333, 0.4477], ["Ga", 0.6667, 0.6667, 0.4477], ["Ga", 0.8333, 1.0, 0.4477], ["Ga", 0.6667, 0.1667, 0.4477], ["Ga", 0.8333, 0.5, 0.4477], ["Ga", 0.0, 0.8333, 0.4477], ["Ga", 1.0, 0.3333, 0.4477], ["N", 0.0, 0.5, 0.4336], ["N", 0.1667, 0.8333, 0.4336], ["N", 0.0, 0.0, 0.4336], ["N", 0.1667, 0.3333, 0.4336], ["N", 0.3333, 0.6667, 0.4336], ["N", 0.3333, 0.1667, 0.4336], ["N", 0.5, 0.5, 0.4336], ["N", 0.6667, 0.8333, 0.4336], ["N", 0.5, 0.0, 0.4336], ["N", 0.6667, 0.3333, 0.4336], ["N", 0.8333, 0.6667, 0.4336], ["N", 0.8333, 0.1667, 0.4336], ["Ga", 0.0, 0.5, 0.3903], ["Ga", 0.1667, 0.8333, 0.3903], ["Ga", 0.0, 0.0, 0.3903], ["Ga", 0.1667, 0.3333, 0.3903], ["Ga", 0.3333, 0.6667, 0.3903], ["Ga", 0.3333, 0.1667, 0.3903], ["Ga", 0.5, 0.5, 0.3903], ["Ga", 0.6667, 0.8333, 0.3903], ["Ga", 0.5, 0.0, 0.3903], ["Ga", 0.6667, 0.3333, 0.3903], ["Ga", 0.8333, 0.6667, 0.3903], ["Ga", 0.8333, 0.1667, 0.3903], ["N", 0.1667, 0.6667, 0.3762], ["N", 0.3333, 1.0, 0.3762], ["N", 0.1667, 0.1667, 0.3762], ["N", 0.3333, 0.5, 0.3762], ["N", 0.5, 0.8333, 0.3762], ["N", 0.5, 0.3333, 0.3762], ["N", 0.6667, 0.6667, 0.3762], ["N", 0.8333, 1.0, 0.3762], ["N", 0.6667, 0.1667, 0.3762], ["N", 0.8333, 0.5, 0.3762], ["N", 0.0, 0.8333, 0.3762], ["N", 1.0, 0.3333, 0.3762], ["H", 0.3333, 1.0, 0.3537], ["H", 0.1667, 0.1667, 0.3537], ["H", 0.3333, 0.5, 0.3537], ["H", 0.5, 0.8333, 0.3537], ["H", 0.6667, 0.6667, 0.3537], ["H", 0.6667, 0.1667, 0.3537], ["H", 0.8333, 0.5, 0.3537], ["H", 0.0, 0.8333, 0.3537], ["H", 1.0, 0.3333, 0.3537], ["Ga", 0.9988, 0.4975, 0.0013], ["Ga", 0.1643, 0.8302, 0.0014], ["Ga", 0.9973, 0.9971, 0.9998], ["Ga", 0.1673, 0.3301, 0.0012], ["Ga", 0.3314, 0.6608, 0.9996], ["Ga", 0.3299, 0.1643, 0.0014], ["Ga", 0.4985, 0.4996, 0.9991], ["Ga", 0.6662, 0.8375, 0.9984], ["Ga", 0.4993, 0.0048, 0.9998], ["Ga", 0.6666, 0.3334, 0.0027], ["Ga", 0.8285, 0.659, 0.9978], ["Ga", 0.8282, 0.1607, 0.0011], ["N", 0.1658, 0.6635, 0.0146], ["N", 0.3314, 0.9979, 0.0149], ["N", 0.1637, 0.1636, 0.0152], ["N", 0.3317, 0.4965, 0.015], ["N", 0.4966, 0.8339, 0.0125], ["N", 0.4984, 0.3324, 0.0141], ["N", 0.6664, 0.6696, 0.0123], ["N", 0.8317, 0.9985, 0.0145], ["N", 0.6665, 0.166, 0.0149], ["N", 0.8341, 0.4992, 0.0152], ["N", 0.9944, 0.8274, 0.0129], ["N", 0.9967, 0.3277, 0.0136], ["Ga", 0.1671, 0.6664, 0.0575], ["Ga", 0.3334, 0.9998, 0.0577], ["Ga", 0.1661, 0.1662, 0.0577], ["Ga", 0.3334, 0.4997, 0.0575], ["Ga", 0.4996, 0.8333, 0.0565], ["Ga", 0.4993, 0.3336, 0.0574], ["Ga", 0.6671, 0.6675, 0.0563], ["Ga", 0.8332, 0.9995, 0.0574], ["Ga", 0.6667, 0.1663, 0.0579], ["Ga", 0.8341, 0.501, 0.0578], ["Ga", 0.9987, 0.8322, 0.0567], ["Ga", 0.9997, 0.3325, 0.0574], ["N", 0.0, 0.5, 0.0715], ["N", 0.1667, 0.8333, 0.0715], ["N", 0.0, 0.0, 0.0715], ["N", 0.1667, 0.3333, 0.0715], ["N", 0.3333, 0.6667, 0.0715], ["N", 0.3333, 0.1667, 0.0715], ["N", 0.5, 0.5, 0.0715], ["N", 0.6667, 0.8333, 0.0715], ["N", 0.5, 0.0, 0.0715], ["N", 0.6667, 0.3333, 0.0715], ["N", 0.8333, 0.6667, 0.0715], ["N", 0.8333, 0.1667, 0.0715], ["Ga", 0.0, 0.5, 0.1147], ["Ga", 0.1667, 0.8333, 0.1147], ["Ga", 0.0, 0.0, 0.1147], ["Ga", 0.1667, 0.3333, 0.1147], ["Ga", 0.3333, 0.6667, 0.1147], ["Ga", 0.3333, 0.1667, 0.1147], ["Ga", 0.5, 0.5, 0.1147], ["Ga", 0.6667, 0.8333, 0.1147], ["Ga", 0.5, 0.0, 0.1147], ["Ga", 0.6667, 0.3333, 0.1147], ["Ga", 0.8333, 0.6667, 0.1147], ["Ga", 0.8333, 0.1667, 0.1147], ["N", 0.1667, 0.6667, 0.1289], ["N", 0.3333, 1.0, 0.1289], ["N", 0.1667, 0.1667, 0.1289], ["N", 0.3333, 0.5, 0.1289], ["N", 0.5, 0.8333, 0.1289], ["N", 0.5, 0.3333, 0.1289], ["N", 0.6667, 0.6667, 0.1289], ["N", 0.8333, 1.0, 0.1289], ["N", 0.6667, 0.1667, 0.1289], ["N", 0.8333, 0.5, 0.1289], ["N", 0.0, 0.8333, 0.1289], ["N", 1.0, 0.3333, 0.1289], ["Ga", 0.1667, 0.6667, 0.1721], ["Ga", 0.3333, 1.0, 0.1721], ["Ga", 0.1667, 0.1667, 0.1721], ["Ga", 0.3333, 0.5, 0.1721], ["Ga", 0.5, 0.8333, 0.1721], ["Ga", 0.5, 0.3333, 0.1721], ["Ga", 0.6667, 0.6667, 0.1721], ["Ga", 0.8333, 1.0, 0.1721], ["Ga", 0.6667, 0.1667, 0.1721], ["Ga", 0.8333, 0.5, 0.1721], ["Ga", 0.0, 0.8333, 0.1721], ["Ga", 1.0, 0.3333, 0.1721], ["N", 0.0, 0.5, 0.1863], ["N", 0.1667, 0.8333, 0.1863], ["N", 0.0, 0.0, 0.1863], ["N", 0.1667, 0.3333, 0.1863], ["N", 0.3333, 0.6667, 0.1863], ["N", 0.3333, 0.1667, 0.1863], ["N", 0.5, 0.5, 0.1863], ["N", 0.6667, 0.8333, 0.1863], ["N", 0.5, 0.0, 0.1863], ["N", 0.6667, 0.3333, 0.1863], ["N", 0.8333, 0.6667, 0.1863], ["N", 0.8333, 0.1667, 0.1863], ["Ga", 0.0, 0.5, 0.2295], ["Ga", 0.1667, 0.8333, 0.2295], ["Ga", 0.0, 0.0, 0.2295], ["Ga", 0.1667, 0.3333, 0.2295], ["Ga", 0.3333, 0.6667, 0.2295], ["Ga", 0.3333, 0.1667, 0.2295], ["Ga", 0.5, 0.5, 0.2295], ["Ga", 0.6667, 0.8333, 0.2295], ["Ga", 0.5, 0.0, 0.2295], ["Ga", 0.6667, 0.3333, 0.2295], ["Ga", 0.8333, 0.6667, 0.2295], ["Ga", 0.8333, 0.1667, 0.2295], ["N", 0.1667, 0.6667, 0.2436], ["N", 0.3333, 1.0, 0.2436], ["N", 0.1667, 0.1667, 0.2436], ["N", 0.3333, 0.5, 0.2436], ["N", 0.5, 0.8333, 0.2436], ["N", 0.5, 0.3333, 0.2436], ["N", 0.6667, 0.6667, 0.2436], ["N", 0.8333, 1.0, 0.2436], ["N", 0.6667, 0.1667, 0.2436], ["N", 0.8333, 0.5, 0.2436], ["N", 0.0, 0.8333, 0.2436], ["N", 1.0, 0.3333, 0.2436], ["H", 0.3333, 1.0, 0.2662], ["H", 0.1667, 0.1667, 0.2662], ["H", 0.3333, 0.5, 0.2662], ["H", 0.5, 0.8333, 0.2662], ["H", 0.6667, 0.6667, 0.2662], ["H", 0.6667, 0.1667, 0.2662], ["H", 0.8333, 0.5, 0.2662], ["H", 0.0, 0.8333, 0.2662], ["H", 1.0, 0.3333, 0.2662], ["O", 0.6389, 0.8697, 0.8576], ["O", 0.0249, 0.1898, 0.9075], ["O", 0.1305, 0.9595, 0.6963], ["Hf", 0.4516, 0.8229, 0.7331], ["B", 0.2367, 0.8652, 0.8582], ["Hf", 0.0653, 0.2792, 0.8659], ["O", 0.6843, 0.7432, 0.7966], ["O", 0.4476, 0.2699, 0.8397], ["Hf", 0.5671, 0.2703, 0.7384], ["O", 0.5781, 0.0791, 0.7355], ["O", 0.9228, 0.1619, 0.8393], ["O", 0.5842, 0.7184, 0.7408], ["B", 0.1141, 0.2145, 0.7216], ["B", 0.6981, 0.8491, 0.7368], ["O", 0.0905, 0.3443, 0.7833], ["O", 0.8534, 0.3076, 0.9046], ["O", 0.6631, 0.942, 0.7498], ["Hf", 0.7769, 0.8956, 0.8245], ["O", 0.8247, 0.3369, 0.8033], ["O", 0.2972, 0.1342, 0.9614], ["O", 0.6694, 0.8906, 0.9593], ["O", 0.9124, 0.8423, 0.8432], ["O", 0.3103, 0.6225, 0.9598], ["O", 0.9888, 0.8099, 0.7457], ["Hf", 0.6598, 0.2164, 0.9272], ["O", 0.241, 0.1632, 0.7979], ["O", 0.4861, 0.4993, 0.9595], ["B", 0.7054, 0.0062, 0.9441], ["B", 0.5942, 0.7871, 0.6787], ["B", 0.1515, 0.5218, 0.8385], ["O", 0.1534, 0.3268, 0.6601], ["O", 0.6946, 0.8574, 0.6586], ["O", 0.5369, 0.4703, 0.8103], ["Hf", 0.8933, 0.4921, 0.8826], ["O", 0.159, 0.3138, 0.9593], ["O", 0.514, 0.071, 0.9603], ["Hf", 0.3334, 0.9963, 0.936], ["Hf", 0.1765, 0.6644, 0.686], ["B", 0.0289, 0.2869, 0.6795], ["O", 0.5012, 0.0583, 0.6589], ["O", 0.6906, 0.3538, 0.9618], ["O", 0.9969, 0.0106, 0.96], ["Hf", 0.4984, 0.839, 0.8871], ["Hf", 0.9165, 0.8187, 0.7005], ["B", 0.5736, 0.0279, 0.8137], ["O", 0.228, 0.3547, 0.723], ["O", 0.4349, 0.9314, 0.806], ["O", 0.7398, 0.5122, 0.7762], ["O", 0.7328, 0.4434, 0.9159], ["O", 0.2564, 0.9572, 0.7755], ["O", 0.9993, 0.979, 0.6593], ["O", 0.1846, 0.8253, 0.9608], ["O", 0.3691, 0.4804, 0.7768], ["Hf", 0.3488, 0.0092, 0.686], ["Hf", 0.874, 0.4102, 0.6843], ["O", 0.0256, 0.6426, 0.9076], ["O", 0.2065, 0.0312, 0.9077], ["Hf", 0.3422, 0.1884, 0.8776], ["O", 0.9299, 0.0171, 0.7928], ["O", 0.769, 0.3925, 0.7227], ["O", 0.4484, 0.4236, 0.6606], ["O", 0.0061, 0.5504, 0.6547], ["Hf", 0.6353, 0.5164, 0.6876], ["Hf", 0.3612, 0.5022, 0.9301], ["O", 0.1803, 0.6304, 0.8216], ["Hf", 0.1467, 0.1396, 0.9347], ["Hf", 0.8932, 0.2073, 0.7947], ["Hf", 0.3805, 0.0905, 0.8087], ["B", 0.1284, 0.0223, 0.6703], ["O", 0.4837, 0.1528, 0.9056], ["O", 0.8004, 0.1488, 0.9565], ["O", 0.3232, 0.3166, 0.9095], ["O", 0.5375, 0.8508, 0.6939], ["O", 0.6891, 0.0215, 0.8063], ["O", 0.7696, 0.4794, 0.8509], ["Hf", 0.6719, 0.3718, 0.815], ["Hf", 0.2163, 0.4932, 0.7561], ["O", 0.4121, 0.1665, 0.7126], ["O", 0.8048, 0.6078, 0.9582], ["O", 0.2581, 0.1023, 0.6577], ["O", 0.2262, 0.4502, 0.8392], ["O", 0.8138, 0.6773, 0.6647], ["O", 0.0472, 0.8101, 0.806], ["Hf", 0.2104, 0.7603, 0.7891], ["O", 0.3293, 0.8234, 0.8651], ["O", 0.0759, 0.5969, 0.7632], ["O", 0.8116, 0.8959, 0.7199], ["O", 0.3398, 0.707, 0.7683], ["O", 0.8207, 0.1865, 0.7523], ["O", 0.519, 0.2425, 0.7807], ["O", 0.1049, 0.1189, 0.7411], ["O", 0.6505, 0.0148, 0.9172], ["Hf", 0.1725, 0.6629, 0.9345], ["O", 0.7726, 0.639, 0.7197], ["O", 0.2147, 0.8246, 0.6585], ["O", 0.0171, 0.1825, 0.6999], ["O", 0.059, 0.4179, 0.696], ["O", 0.1598, 0.4782, 0.9138], ["O", 0.2899, 0.0075, 0.8508], ["B", 0.0125, 0.813, 0.8352], ["O", 0.5371, 0.4353, 0.7275], ["Hf", 0.328, 0.3546, 0.8155], ["Hf", 0.0783, 0.9895, 0.7732], ["B", 0.7469, 0.4828, 0.9453], ["O", 0.0108, 0.4857, 0.9604], ["O", 0.8926, 0.2453, 0.6632], ["Hf", 0.59, 0.5764, 0.7716], ["O", 0.5811, 0.1459, 0.8268], ["O", 0.3047, 0.6144, 0.7157], ["O", 0.9922, 0.6161, 0.7055], ["O", 0.4584, 0.6594, 0.9027], ["O", 0.2985, 0.6154, 0.6586], ["O", 0.2056, 0.2249, 0.855], ["O", 0.0925, 0.7837, 0.8558], ["B", 0.6974, 0.0818, 0.7449], ["Hf", 0.0005, 0.3253, 0.9355], ["O", 0.546, 0.6452, 0.6847], ["Hf", 0.324, 0.4796, 0.6851], ["Hf", 0.903, 0.5963, 0.7469], ["O", 0.038, 0.4581, 0.8582], ["O", 0.6942, 0.3863, 0.6631], ["O", 0.2972, 0.8426, 0.7133], ["O", 0.3485, 0.8358, 0.92]]}, "structure_after_r2scan": {"lattice_angstrom": [[9.567, 5.524, 0.0], [-9.567, 5.524, 0.0], [0.0, 0.0, 45.267]], "sites_fractional": [["Ga", 0.002, 0.5074, 0.6162], ["Ga", 0.1725, 0.8324, 0.6189], ["Ga", 0.9975, 0.999, 0.618], ["Ga", 0.1651, 0.3342, 0.6186], ["Ga", 0.3319, 0.6644, 0.6184], ["Ga", 0.3265, 0.1619, 0.6182], ["Ga", 0.4942, 0.4916, 0.6202], ["Ga", 0.6684, 0.836, 0.6194], ["Ga", 0.5024, 0.0073, 0.6207], ["Ga", 0.6684, 0.3377, 0.6221], ["Ga", 0.8338, 0.6693, 0.6231], ["Ga", 0.842, 0.1766, 0.6227], ["N", 0.1714, 0.6691, 0.6033], ["N", 0.3341, 0.001, 0.6043], ["N", 0.1633, 0.1676, 0.6046], ["N", 0.3341, 0.4981, 0.6051], ["N", 0.4995, 0.8361, 0.6069], ["N", 0.4985, 0.3276, 0.6064], ["N", 0.6635, 0.6633, 0.6071], ["N", 0.8347, 0.0067, 0.6061], ["N", 0.6752, 0.174, 0.6075], ["N", 0.8301, 0.5039, 0.6055], ["N", 0.001, 0.8314, 0.6065], ["N", 0.0021, 0.3382, 0.6049], ["Ga", 0.1676, 0.6674, 0.5613], ["Ga", 0.3336, 0.9998, 0.5621], ["Ga", 0.1663, 0.167, 0.562], ["Ga", 0.3337, 0.4997, 0.5622], ["Ga", 0.4997, 0.8342, 0.5631], ["Ga", 0.5005, 0.3324, 0.5629], ["Ga", 0.6666, 0.6657, 0.5634], ["Ga", 0.8336, 0.002, 0.5628], ["Ga", 0.6687, 0.1684, 0.5637], ["Ga", 0.8317, 0.5007, 0.5628], ["Ga", 0.9997, 0.8317, 0.563], ["Ga", 0.9998, 0.3332, 0.5622], ["N", 0.0, 0.5, 0.5483], ["N", 0.1667, 0.8333, 0.5483], ["N", 0.0, 0.0, 0.5483], ["N", 0.1667, 0.3333, 0.5483], ["N", 0.3333, 0.6667, 0.5483], ["N", 0.3333, 0.1667, 0.5483], ["N", 0.5, 0.5, 0.5483], ["N", 0.6667, 0.8333, 0.5483], ["N", 0.5, 0.0, 0.5483], ["N", 0.6667, 0.3333, 0.5483], ["N", 0.8333, 0.6667, 0.5483], ["N", 0.8333, 0.1667, 0.5483], ["Ga", 0.0, 0.5, 0.5051], ["Ga", 0.1667, 0.8333, 0.5051], ["Ga", 0.0, 0.0, 0.5051], ["Ga", 0.1667, 0.3333, 0.5051], ["Ga", 0.3333, 0.6667, 0.5051], ["Ga", 0.3333, 0.1667, 0.5051], ["Ga", 0.5, 0.5, 0.5051], ["Ga", 0.6667, 0.8333, 0.5051], ["Ga", 0.5, 0.0, 0.5051], ["Ga", 0.6667, 0.3333, 0.5051], ["Ga", 0.8333, 0.6667, 0.5051], ["Ga", 0.8333, 0.1667, 0.5051], ["N", 0.1667, 0.6667, 0.4909], ["N", 0.3333, 1.0, 0.4909], ["N", 0.1667, 0.1667, 0.4909], ["N", 0.3333, 0.5, 0.4909], ["N", 0.5, 0.8333, 0.4909], ["N", 0.5, 0.3333, 0.4909], ["N", 0.6667, 0.6667, 0.4909], ["N", 0.8333, 1.0, 0.4909], ["N", 0.6667, 0.1667, 0.4909], ["N", 0.8333, 0.5, 0.4909], ["N", 0.0, 0.8333, 0.4909], ["N", 1.0, 0.3333, 0.4909], ["Ga", 0.1667, 0.6667, 0.4477], ["Ga", 0.3333, 1.0, 0.4477], ["Ga", 0.1667, 0.1667, 0.4477], ["Ga", 0.3333, 0.5, 0.4477], ["Ga", 0.5, 0.8333, 0.4477], ["Ga", 0.5, 0.3333, 0.4477], ["Ga", 0.6667, 0.6667, 0.4477], ["Ga", 0.8333, 1.0, 0.4477], ["Ga", 0.6667, 0.1667, 0.4477], ["Ga", 0.8333, 0.5, 0.4477], ["Ga", 0.0, 0.8333, 0.4477], ["Ga", 1.0, 0.3333, 0.4477], ["N", 0.0, 0.5, 0.4336], ["N", 0.1667, 0.8333, 0.4336], ["N", 0.0, 0.0, 0.4336], ["N", 0.1667, 0.3333, 0.4336], ["N", 0.3333, 0.6667, 0.4336], ["N", 0.3333, 0.1667, 0.4336], ["N", 0.5, 0.5, 0.4336], ["N", 0.6667, 0.8333, 0.4336], ["N", 0.5, 0.0, 0.4336], ["N", 0.6667, 0.3333, 0.4336], ["N", 0.8333, 0.6667, 0.4336], ["N", 0.8333, 0.1667, 0.4336], ["Ga", 0.0, 0.5, 0.3903], ["Ga", 0.1667, 0.8333, 0.3903], ["Ga", 0.0, 0.0, 0.3903], ["Ga", 0.1667, 0.3333, 0.3903], ["Ga", 0.3333, 0.6667, 0.3903], ["Ga", 0.3333, 0.1667, 0.3903], ["Ga", 0.5, 0.5, 0.3903], ["Ga", 0.6667, 0.8333, 0.3903], ["Ga", 0.5, 0.0, 0.3903], ["Ga", 0.6667, 0.3333, 0.3903], ["Ga", 0.8333, 0.6667, 0.3903], ["Ga", 0.8333, 0.1667, 0.3903], ["N", 0.1667, 0.6667, 0.3762], ["N", 0.3333, 1.0, 0.3762], ["N", 0.1667, 0.1667, 0.3762], ["N", 0.3333, 0.5, 0.3762], ["N", 0.5, 0.8333, 0.3762], ["N", 0.5, 0.3333, 0.3762], ["N", 0.6667, 0.6667, 0.3762], ["N", 0.8333, 1.0, 0.3762], ["N", 0.6667, 0.1667, 0.3762], ["N", 0.8333, 0.5, 0.3762], ["N", 0.0, 0.8333, 0.3762], ["N", 1.0, 0.3333, 0.3762], ["H", 0.3333, 1.0, 0.3537], ["H", 0.1667, 0.1667, 0.3537], ["H", 0.3333, 0.5, 0.3537], ["H", 0.5, 0.8333, 0.3537], ["H", 0.6667, 0.6667, 0.3537], ["H", 0.6667, 0.1667, 0.3537], ["H", 0.8333, 0.5, 0.3537], ["H", 0.0, 0.8333, 0.3537], ["H", 1.0, 0.3333, 0.3537], ["Ga", 0.0, 0.4986, 0.0011], ["Ga", 0.1659, 0.8311, 0.0013], ["Ga", 0.9982, 0.9974, 0.9998], ["Ga", 0.1686, 0.3306, 0.0011], ["Ga", 0.3326, 0.6612, 0.9995], ["Ga", 0.3309, 0.1649, 0.0013], ["Ga", 0.4997, 0.5002, 0.999], ["Ga", 0.6672, 0.8382, 0.9984], ["Ga", 0.5009, 0.006, 0.9997], ["Ga", 0.6677, 0.3343, 0.0028], ["Ga", 0.8293, 0.6598, 0.998], ["Ga", 0.8296, 0.1614, 0.001], ["N", 0.1671, 0.6643, 0.0145], ["N", 0.3329, 0.9988, 0.0148], ["N", 0.1647, 0.1639, 0.0152], ["N", 0.3329, 0.497, 0.0149], ["N", 0.4978, 0.8347, 0.0126], ["N", 0.4994, 0.3328, 0.0141], ["N", 0.6673, 0.6704, 0.0125], ["N", 0.8328, 0.9991, 0.0146], ["N", 0.6681, 0.1671, 0.0149], ["N", 0.8354, 0.5001, 0.0153], ["N", 0.9958, 0.828, 0.013], ["N", 0.9981, 0.3287, 0.0135], ["Ga", 0.1672, 0.6664, 0.0574], ["Ga", 0.3335, 0.9999, 0.0576], ["Ga", 0.1662, 0.1662, 0.0577], ["Ga", 0.3335, 0.4997, 0.0575], ["Ga", 0.4996, 0.8335, 0.0565], ["Ga", 0.4993, 0.3336, 0.0573], ["Ga", 0.6671, 0.6676, 0.0563], ["Ga", 0.8333, 0.9996, 0.0574], ["Ga", 0.6668, 0.1664, 0.0579], ["Ga", 0.8343, 0.5011, 0.0578], ["Ga", 0.9988, 0.8322, 0.0567], ["Ga", 0.9998, 0.3326, 0.0573], ["N", 0.0, 0.5, 0.0715], ["N", 0.1667, 0.8333, 0.0715], ["N", 0.0, 0.0, 0.0715], ["N", 0.1667, 0.3333, 0.0715], ["N", 0.3333, 0.6667, 0.0715], ["N", 0.3333, 0.1667, 0.0715], ["N", 0.5, 0.5, 0.0715], ["N", 0.6667, 0.8333, 0.0715], ["N", 0.5, 0.0, 0.0715], ["N", 0.6667, 0.3333, 0.0715], ["N", 0.8333, 0.6667, 0.0715], ["N", 0.8333, 0.1667, 0.0715], ["Ga", 0.0, 0.5, 0.1147], ["Ga", 0.1667, 0.8333, 0.1147], ["Ga", 0.0, 0.0, 0.1147], ["Ga", 0.1667, 0.3333, 0.1147], ["Ga", 0.3333, 0.6667, 0.1147], ["Ga", 0.3333, 0.1667, 0.1147], ["Ga", 0.5, 0.5, 0.1147], ["Ga", 0.6667, 0.8333, 0.1147], ["Ga", 0.5, 0.0, 0.1147], ["Ga", 0.6667, 0.3333, 0.1147], ["Ga", 0.8333, 0.6667, 0.1147], ["Ga", 0.8333, 0.1667, 0.1147], ["N", 0.1667, 0.6667, 0.1289], ["N", 0.3333, 1.0, 0.1289], ["N", 0.1667, 0.1667, 0.1289], ["N", 0.3333, 0.5, 0.1289], ["N", 0.5, 0.8333, 0.1289], ["N", 0.5, 0.3333, 0.1289], ["N", 0.6667, 0.6667, 0.1289], ["N", 0.8333, 1.0, 0.1289], ["N", 0.6667, 0.1667, 0.1289], ["N", 0.8333, 0.5, 0.1289], ["N", 0.0, 0.8333, 0.1289], ["N", 1.0, 0.3333, 0.1289], ["Ga", 0.1667, 0.6667, 0.1721], ["Ga", 0.3333, 1.0, 0.1721], ["Ga", 0.1667, 0.1667, 0.1721], ["Ga", 0.3333, 0.5, 0.1721], ["Ga", 0.5, 0.8333, 0.1721], ["Ga", 0.5, 0.3333, 0.1721], ["Ga", 0.6667, 0.6667, 0.1721], ["Ga", 0.8333, 1.0, 0.1721], ["Ga", 0.6667, 0.1667, 0.1721], ["Ga", 0.8333, 0.5, 0.1721], ["Ga", 0.0, 0.8333, 0.1721], ["Ga", 1.0, 0.3333, 0.1721], ["N", 0.0, 0.5, 0.1863], ["N", 0.1667, 0.8333, 0.1863], ["N", 0.0, 0.0, 0.1863], ["N", 0.1667, 0.3333, 0.1863], ["N", 0.3333, 0.6667, 0.1863], ["N", 0.3333, 0.1667, 0.1863], ["N", 0.5, 0.5, 0.1863], ["N", 0.6667, 0.8333, 0.1863], ["N", 0.5, 0.0, 0.1863], ["N", 0.6667, 0.3333, 0.1863], ["N", 0.8333, 0.6667, 0.1863], ["N", 0.8333, 0.1667, 0.1863], ["Ga", 0.0, 0.5, 0.2295], ["Ga", 0.1667, 0.8333, 0.2295], ["Ga", 0.0, 0.0, 0.2295], ["Ga", 0.1667, 0.3333, 0.2295], ["Ga", 0.3333, 0.6667, 0.2295], ["Ga", 0.3333, 0.1667, 0.2295], ["Ga", 0.5, 0.5, 0.2295], ["Ga", 0.6667, 0.8333, 0.2295], ["Ga", 0.5, 0.0, 0.2295], ["Ga", 0.6667, 0.3333, 0.2295], ["Ga", 0.8333, 0.6667, 0.2295], ["Ga", 0.8333, 0.1667, 0.2295], ["N", 0.1667, 0.6667, 0.2436], ["N", 0.3333, 1.0, 0.2436], ["N", 0.1667, 0.1667, 0.2436], ["N", 0.3333, 0.5, 0.2436], ["N", 0.5, 0.8333, 0.2436], ["N", 0.5, 0.3333, 0.2436], ["N", 0.6667, 0.6667, 0.2436], ["N", 0.8333, 1.0, 0.2436], ["N", 0.6667, 0.1667, 0.2436], ["N", 0.8333, 0.5, 0.2436], ["N", 0.0, 0.8333, 0.2436], ["N", 1.0, 0.3333, 0.2436], ["H", 0.3333, 1.0, 0.2662], ["H", 0.1667, 0.1667, 0.2662], ["H", 0.3333, 0.5, 0.2662], ["H", 0.5, 0.8333, 0.2662], ["H", 0.6667, 0.6667, 0.2662], ["H", 0.6667, 0.1667, 0.2662], ["H", 0.8333, 0.5, 0.2662], ["H", 0.0, 0.8333, 0.2662], ["H", 1.0, 0.3333, 0.2662], ["O", 0.6422, 0.8771, 0.858], ["O", 0.0259, 0.1907, 0.9079], ["O", 0.1338, 0.9673, 0.6961], ["Hf", 0.453, 0.8305, 0.7339], ["B", 0.2419, 0.8717, 0.8586], ["Hf", 0.0678, 0.2824, 0.8666], ["O", 0.6925, 0.7534, 0.7975], ["O", 0.4511, 0.2761, 0.8402], ["Hf", 0.5715, 0.2787, 0.7388], ["O", 0.5749, 0.0811, 0.737], ["O", 0.9273, 0.166, 0.8396], ["O", 0.5864, 0.7222, 0.7418], ["B", 0.1193, 0.2213, 0.722], ["B", 0.6983, 0.8536, 0.7376], ["O", 0.0904, 0.3519, 0.7825], ["O", 0.8559, 0.3101, 0.905], ["O", 0.6635, 0.9461, 0.7508], ["Hf", 0.7844, 0.9067, 0.8253], ["O", 0.8313, 0.3475, 0.8038], ["O", 0.2984, 0.1347, 0.9614], ["O", 0.672, 0.8915, 0.9593], ["O", 0.9214, 0.8556, 0.844], ["O", 0.3114, 0.6218, 0.9598], ["O", 0.9915, 0.8194, 0.7455], ["Hf", 0.6622, 0.2185, 0.9274], ["O", 0.2462, 0.1723, 0.7982], ["O", 0.4886, 0.4995, 0.9595], ["B", 0.7091, 0.0081, 0.9445], ["B", 0.596, 0.7922, 0.6794], ["B", 0.1536, 0.5248, 0.8393], ["O", 0.1587, 0.3308, 0.6599], ["O", 0.6939, 0.8622, 0.6586], ["O", 0.5427, 0.4798, 0.8117], ["Hf", 0.896, 0.496, 0.8831], ["O", 0.1597, 0.3134, 0.9594], ["O", 0.517, 0.0732, 0.9604], ["Hf", 0.3362, 0.9983, 0.936], ["Hf", 0.1799, 0.6707, 0.6861], ["B", 0.0342, 0.2915, 0.6794], ["O", 0.5007, 0.0591, 0.6585], ["O", 0.6918, 0.3556, 0.962], ["O", 0.9975, 0.0096, 0.9601], ["Hf", 0.5028, 0.842, 0.8877], ["Hf", 0.9183, 0.8292, 0.7006], ["B", 0.5785, 0.0361, 0.8144], ["O", 0.2323, 0.3613, 0.7236], ["O", 0.4404, 0.9398, 0.8065], ["O", 0.7441, 0.5212, 0.7765], ["O", 0.7361, 0.447, 0.9163], ["O", 0.2611, 0.964, 0.7758], ["O", 0.0026, 0.9872, 0.6591], ["O", 0.1874, 0.8266, 0.9608], ["O", 0.3724, 0.486, 0.778], ["Hf", 0.3514, 0.0159, 0.6862], ["Hf", 0.8788, 0.4142, 0.685], ["O", 0.0323, 0.6476, 0.9072], ["O", 0.2094, 0.0325, 0.9078], ["Hf", 0.3447, 0.1912, 0.8778], ["O", 0.9334, 0.0253, 0.7926], ["O", 0.7704, 0.3981, 0.7229], ["O", 0.4524, 0.4314, 0.6604], ["O", 0.0079, 0.5544, 0.6549], ["Hf", 0.6389, 0.5217, 0.6879], ["Hf", 0.3637, 0.5031, 0.9301], ["O", 0.1846, 0.634, 0.8225], ["Hf", 0.1465, 0.1383, 0.9346], ["Hf", 0.8962, 0.2158, 0.7951], ["Hf", 0.3854, 0.099, 0.8087], ["B", 0.1317, 0.0296, 0.6702], ["O", 0.4875, 0.1553, 0.9056], ["O", 0.8044, 0.1501, 0.9569], ["O", 0.3237, 0.3174, 0.9099], ["O", 0.5403, 0.8561, 0.6949], ["O", 0.6943, 0.0301, 0.807], ["O", 0.774, 0.4861, 0.8516], ["Hf", 0.6775, 0.3807, 0.8155], ["Hf", 0.2229, 0.502, 0.7569], ["O", 0.425, 0.18, 0.7108], ["O", 0.8062, 0.6102, 0.9585], ["O", 0.2614, 0.1086, 0.6574], ["O", 0.2276, 0.4529, 0.8398], ["O", 0.8169, 0.6835, 0.6644], ["O", 0.0511, 0.8187, 0.8062], ["Hf", 0.2145, 0.7674, 0.7906], ["O", 0.3347, 0.8305, 0.8657], ["O", 0.0803, 0.6093, 0.7642], ["O", 0.8091, 0.9011, 0.7198], ["O", 0.3431, 0.7147, 0.769], ["O", 0.8186, 0.1911, 0.7531], ["O", 0.5234, 0.2522, 0.7811], ["O", 0.1112, 0.125, 0.7412], ["O", 0.6551, 0.0175, 0.9175], ["Hf", 0.1762, 0.6653, 0.9343], ["O", 0.78, 0.6464, 0.719], ["O", 0.2148, 0.8294, 0.6584], ["O", 0.0233, 0.1883, 0.7], ["O", 0.066, 0.4233, 0.6954], ["O", 0.1625, 0.4789, 0.9137], ["O", 0.2946, 0.0135, 0.8509], ["B", 0.0184, 0.8227, 0.8356], ["O", 0.5421, 0.4435, 0.7278], ["Hf", 0.3338, 0.3611, 0.8168], ["Hf", 0.0824, 0.9969, 0.7737], ["B", 0.7486, 0.4849, 0.9457], ["O", 0.0126, 0.4881, 0.9602], ["O", 0.8973, 0.2493, 0.6631], ["Hf", 0.594, 0.585, 0.7731], ["O", 0.5864, 0.1551, 0.8271], ["O", 0.3078, 0.621, 0.7161], ["O", 0.9971, 0.6158, 0.7063], ["O", 0.461, 0.6598, 0.9025], ["O", 0.3016, 0.6201, 0.6586], ["O", 0.2088, 0.2289, 0.8555], ["O", 0.0982, 0.7908, 0.8556], ["B", 0.6952, 0.0846, 0.7463], ["Hf", 0.0031, 0.3272, 0.9357], ["O", 0.5496, 0.6508, 0.6852], ["Hf", 0.3272, 0.4859, 0.6856], ["Hf", 0.9076, 0.6058, 0.7472], ["O", 0.0383, 0.4595, 0.8585], ["O", 0.6998, 0.3917, 0.6629], ["O", 0.3002, 0.8492, 0.713], ["O", 0.3533, 0.8381, 0.9206]]}, "definitions": "The barrier for holes is the channel's valence edge less the insulator's, and that for electrons is the insulator's conduction edge less the channel's. By our own rule, the glass's valence edge passes over one filled level for every 20 anions, which in oxides usually puts it 0.2 to 0.7 eV under the highest, and with nitrogen can put it further. Its conduction edge passes over up to as many empty levels that are spread over fewer than ten atoms.", "run_times": ["r²SCAN and HSE06 on the channel's crystal (4 atoms): 11 s on 16 vCPUs (Intel Xeon).", "melt, quench and vibrations of the glass with PET-MAD, 6 runs (114 atoms): 2,538 to 2,713 s each on 4 vCPUs (AMD EPYC).", "r²SCAN relaxation of the glass in the DFT code, 6 runs (114 atoms): 170 to 969 s each on 16 vCPUs (AMD EPYC, Intel Xeon).", "levels of the glass in the DFT code, once with HSE06 and twice with dielectric-dependent PBE0, 6 runs (114 atoms): 505 to 909 s each on 16 vCPUs (AMD EPYC, Intel Xeon).", "melt and quench of the insulator on the channel with PET-MAD, 10 runs (291 atoms): 1,188 to 1,873 s each on 16 vCPUs (AMD EPYC).", "r²SCAN relaxation of the stack in the DFT code, 10 runs (381 atoms): 717 to 1,431 s each on 16 vCPUs (Intel Xeon)."]}